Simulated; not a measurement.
{"formula": "Mn(SO4)2", "space_group": "C2/m", "property": "magnetic ordering temperature, exchange couplings and magnons", "method": {"name": "r²SCAN+U+rVV10 (U = 1.7 eV on Mn) fit to collinear orders' energies, with a classical Monte Carlo", "program": "The DFT code and UppASD 6.0.2", "known_error": "On oxides and fluorides with a U it was mostly too low, and came within a quarter of the measured ordering temperature for 7 of 9 in our first test but only 1 of 11 in a second, where it gave 0.1 to 2 times the measured one, and it was far too high for a ferromagnetic iodide."}, "notes": ["The couplings are from the energies of collinear orders, with the relaxed crystal held. 10 runs were made, in cells of up to 22 atoms. The k-meshes have 32 to 36 points.", "They are fitted to E = −Σ J e·e over pairs of unit vectors, so a positive J favours parallel spins. There are 5 couplings, out to 8.0 Å, which take in those of longer bonds. The fit has no separate term for one bond within that reach. They have as many terms as there are energies, so nothing tests the fit.", "The magnons are from linear spin-wave theory without anisotropy.", "The Curie–Weiss temperature is much rougher than an ordering temperature, and can have the wrong sign where couplings compete.", "A coupling's neighbours are the number of such pairs that an atom of its first site has, on average.", "With the same couplings, quantum spins S would have mean-field and Curie–Weiss temperatures (S + 1)/S times as large as these classical ones.", "With a U the couplings and magnons may still be too strong. Classical spins order too low, which can hide that in the temperature.", "The remaining notes are on the crystal's structure and ground state.", "In our tests on oxides, the gap in r²SCAN with a U missed measured ones by 0.5 eV on average, and was about as often too wide as too narrow.", "r²SCAN+U+rVV10 can choose the wrong magnetic order, or give one to a crystal that really has none."], "caution": "Some of these results are doubtful; see the notes after them.", "structure": {"cell": {"a": 9.196, "b": 6.656, "c": 4.486, "beta": 98.91}, "sites": [["Mn", "2a", 0, 0, 0], ["S", "4i", 0.1954, 0, 0.6547], ["O", "4i", 0.1641, 0, 0.3171], ["O", "4i", 0.3498, 0, 0.7463], ["O", "8j", 0.1126, 0.1724, 0.777]], "relaxed_in": "r²SCAN+U+rVV10 (U = 1.7 eV on Mn)", "starting_structure": "a calculated one from the Alexandria database"}, "values": {"neel_temperature_K": null, "mean_field_temperature_K": 9.1, "curie_weiss_temperature_K": -9.4, "model_keeps_the_order": true, "magnon_bandwidth_meV": 1.6, "fastest_magnon_speed_km_per_s": 1.1, "slowest_magnon_speed_km_per_s": 0.11, "mean_spins_with_what_they_induce_μB": {"Mn": 3.0}, "chief_couplings": [{"pair": "Mn–Mn", "distance_Å": 4.49, "neighbours": 2, "spins": "opposed", "J_meV": -1.15}, {"pair": "Mn–Mn", "distance_Å": 5.68, "neighbours": 4, "spins": "parallel", "J_meV": -0.01}, {"pair": "Mn–Mn", "distance_Å": 6.66, "neighbours": 2, "spins": "parallel", "J_meV": 0.0}, {"pair": "Mn–Mn", "distance_Å": 6.78, "neighbours": 4, "spins": "opposed", "J_meV": -0.02}, {"pair": "Mn–Mn", "distance_Å": 8.03, "neighbours": 4, "spins": "opposed", "J_meV": 0.0}]}, "ground_state": {"method": "r²SCAN+U+rVV10", "program": "dft", "energy_above_hull_meV_per_atom": 63, "magnetic_order": "antiferromagnetic"}, "notes_on_the_results": {"notes": ["All of one atom's couplings add up to: Mn +2.35 meV. In such a sum each counts as positive where it favours this order. In the model, parallel spins lie 2.4 meV per spin above this order, with the structure held.", "In the model this order is stable against every small turn, so no spiral, canting or other order lies lower.", "In a classical Monte Carlo (UppASD) it orders at 1.8 K, against 9.1 K in mean field. Its couplings of over a twentieth of the strongest join the spins only into chains. The Monte Carlo's figure then rests on what little holds the order together, and on the shape of the sample that was simulated, so it isn't given as a value. Whether and where the real crystal orders would also depend on quantum fluctuations and on the anisotropy, which is left out.", "The remaining notes are on the crystal's structure and ground state.", "The crystal's relaxation moved far from the starting structure."]}, "run_times": {"this_property": ["r²SCAN+U+rVV10 single point, 10 runs (22 atoms, spin-polarised): from 6 s to 12 s (both of those: 32 k-points) on 16 vCPUs (AMD EPYC), summing to 88 s.", "UppASD, classical Heisenberg Monte Carlo temperature scan with the model's ground state and spin waves (2 spins and 16 couplings per cell, supercells of some thousands of spins): 28 s on 16 vCPUs (AMD EPYC).", "Together these used 31 vCPU-minutes."]}}